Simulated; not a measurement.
{"material": "amorphous SiO₂/largely crystalline HfO₂ with an oxide layer of 75% Ce and 25% Sr", "family": "dipole layers between amorphous silica and largely crystalline hafnia", "design": {"dopant": "Sr", "codopant": "Ce", "share": 75}, "added_cations_1e14_per_cm2": {"Ce": 5.44, "Sr": 1.81}, "method": "Learned potentials made this structure. NEP89 quenched the two films, and PET-MAD relaxed them, and then, with every mass set to 25 u, melted the middle of the stack at 5000 K, held it at 3200 K for 4.5 ps, cooled it to 1400 K in 9 ps and then to 100 K, and relaxed it. r²SCAN at 500 eV (PAW, Γ point, dipole correction) then relaxed it for up to 12 steps, towards 0.12 eV/Å. Atoms tagged 0 stayed where the potentials put them, and those tagged 2 moved as one body. The undoped stacks' and crystalline oxides' values were calculated beforehand in the DFT code, with the same PAW files. A threshold shift is the vacuum step of a blank, which is the same stack with a layer of HfO₂, less this stack's.", "check_against_measurements": "This method missed its check: for six elements, differences between mean shifts were 0.32 V off, where 0.25 was allowed and predicting no change gives 0.44. That supports a large change's direction, and not its size. The other quantities are unchecked. No measured shift was compared for Ce. Measured with Sr alone, in other stacks: the most negative of five caps of unknown dose (Kirsch et al., Applied Physics Letters, 2008), whose shifts were 0.25 to 0.6 V in size (Sivasubramani et al., VLSI Symposium 2007).", "limits": "There is no silicon channel, gate metal or fixed charge, and the layer was put at the interface by hand. The potentials have no explicit long-range electrostatics. PET-MAD's energies favour large dipoles more than r²SCAN's do, so it probably exaggerates differences between layers. The slab's free faces can set its gap. The melt's height is fixed by an assumed volume for each oxide, which the added thickness mostly repeats.", "note": "This is one small glass. Its step scatters from glass to glass by 0.6 to 1.2 V, depending on the layer, so only the mean of many is a prediction. A state's shares are as the DFT code divides it among the atoms, and another division would give other shares.", "zero_of_the_shifts": "The blank only adds HfO₂ to HfO₂, which should shift nothing, yet its vacuum step lies 0.26 ± 0.05 V from that of the stack with no layer, for an unknown cause. So the zero of these shifts is unsure by about that much, and those from the blank were mostly more negative than the measured ones.", "threshold_shift_of_all_cells_V": {"mean": -0.599, "standard_error": 0.063, "cells": 122, "mean_from_the_stack_with_no_layer": -0.347}, "r2SCAN": {"vacuum_step_hafnia_less_silica_eV": -0.985, "slab_gap_eV": 0.963, "highest_filled_state_shares": {"Si": 0.01, "O": 0.73, "Hf": 0.0, "Ce": 0.26, "Sr": 0.0}, "lowest_empty_state_shares": {"Si": 0.0, "O": 0.03, "Hf": 0.0, "Ce": 0.97, "Sr": 0.0}, "threshold_shift_V": -1.157, "largest_force_left_eV_per_angstrom": 0.905, "dopants": {"Ce": {"effective_coordination_number": 4.15, "oxygen_bond_angstrom": 2.153, "share_of_its_oxygens_on_Si": 0.41, "share_of_its_oxygens_on_Hf": 0.5}, "Sr": {"effective_coordination_number": 6.05, "oxygen_bond_angstrom": 2.537, "share_of_its_oxygens_on_Si": 0.38, "share_of_its_oxygens_on_Hf": 0.54}}, "Si_O_Si_bridges": 40, "oxygens_on_one_Si": 16, "O_O_bonds": 0}, "structure_from_the_learned_potentials": {"cell_angstrom": [10.5, 10.5, 30.0], "elements": "Si Si O O O Si O Si Si O O Si O O Si O O O O O O Si O O Si Si Si Si O O O Si O O O O Si O Si O O O O O Si O O O Si O O Si O Si O O Si O O O Si O Si O O O O O Si O Si O Hf O Hf O O O O O O O O O Hf Hf Hf Hf O O O O O O O Hf Hf Hf O O O O O Hf Hf O O O O Hf O Hf O O O Hf O Hf Hf O Hf O O Hf O O O O Hf Hf Hf O Hf O O O O O Hf O Hf O O O Ce Ce O Ce O O O Ce O Sr O O O O Ce O O O O O Ce Sr", "tags": "1101001110111000010010110100001001100010000000110111110001011111001110111111111111212121212221121122212222212222121221221212122121211121211112221111111111111111111111", "positions_angstrom": [[0.733, 3.67, 15.761], [5.73, 7.525, 9.725], [6.332, 1.3, 5.414], [6.191, 5.112, 17.053], [5.314, 8.679, 8.621], [4.929, 1.329, 6.267], [5.973, 4.284, 10.865], [7.522, 3.813, 10.693], [0.203, 2.617, 12.972], [9.841, 3.925, 7.141], [8.339, 4.715, 11.792], [7.922, 1.255, 12.247], [2.117, 4.429, 15.999], [1.359, 10.039, 5.66], [8.41, 9.022, 7.608], [3.289, 8.158, 5.841], [5.456, 6.79, 6.637], [1.629, 10.079, 15.126], [3.045, 9.826, 7.853], [9.927, 9.384, 7.179], [4.376, 6.698, 10.237], [8.284, 3.799, 7.602], [2.767, 2.22, 10.412], [7.875, 2.562, 15.773], [10.483, 0.13, 6.306], [10.336, 7.714, 12.492], [7.74, 1.018, 6.188], [6.879, 6.454, 7.332], [4.402, 2.863, 6.348], [0.426, 1.409, 7.176], [0.837, 3.416, 11.725], [3.821, 6.833, 6.62], [3.861, 0.31, 5.577], [5.776, 0.985, 15.98], [9.486, 10.358, 14.527], [8.003, 7.577, 7.003], [0.567, 2.962, 7.567], [3.082, 6.84, 8.098], [1.645, 3.408, 10.324], [7.867, 2.301, 7.175], [8.279, 9.181, 9.2], [9.19, 0.723, 5.434], [6.716, 6.516, 8.951], [3.444, 5.372, 5.993], [4.472, 10.071, 8.627], [1.948, 3.514, 6.993], [7.481, 2.222, 11.03], [4.348, 0.089, 10.155], [2.856, 9.693, 6.223], [9.994, 4.368, 16.572], [7.026, 0.963, 13.548], [3.36, 5.744, 9.281], [6.577, 8.211, 10.941], [0.487, 10.35, 14.004], [8.104, 3.951, 9.194], [0.556, 2.949, 9.185], [3.469, 4.04, 6.943], [9.235, 7.939, 11.309], [7.447, 10.14, 6.97], [7.361, 9.261, 16.509], [5.108, 3.735, 12.161], [2.107, 8.722, 10.126], [4.943, 7.624, 14.491], [4.022, 2.604, 14.804], [3.98, 4.497, 8.448], [5.157, 0.792, 7.801], [2.138, 4.968, 10.029], [8.218, 10.309, 11.567], [3.787, 1.224, 11.209], [7.414, 4.981, 6.907], [8.083, 8.924, 10.774], [1.011, 1.275, 13.354], [7.55, 7.116, 20.463], [4.894, 6.606, 18.743], [7.739, 1.746, 20.326], [9.21, 2.107, 12.785], [9.419, 7.947, 20.784], [5.936, 2.641, 20.915], [1.01, 6.397, 19.035], [4.017, 4.2, 19.805], [5.146, 8.951, 17.92], [3.273, 0.566, 16.938], [2.389, 9.562, 24.578], [5.877, 8.154, 20.874], [2.387, 2.878, 23.052], [4.139, 8.498, 19.658], [5.887, 8.127, 23.058], [8.403, 9.614, 18.281], [4.138, 6.724, 22.572], [1.322, 10.326, 19.706], [9.389, 9.558, 24.582], [7.637, 9.246, 22.765], [2.387, 1.502, 24.525], [7.094, 5.285, 20.164], [0.584, 2.097, 16.1], [4.14, 0.213, 24.15], [6.054, 7.298, 17.136], [9.224, 2.712, 17.411], [2.388, 6.752, 24.527], [0.638, 9.246, 22.762], [0.64, 6.725, 22.571], [6.466, 6.985, 14.707], [0.637, 3.996, 22.759], [5.888, 2.879, 23.052], [7.639, 0.212, 24.151], [2.385, 4.311, 24.579], [7.636, 6.726, 22.572], [2.513, 8.47, 18.323], [4.136, 1.475, 22.568], [7.638, 5.462, 24.151], [0.64, 1.474, 22.566], [9.388, 2.878, 23.052], [9.488, 6.954, 13.656], [5.889, 4.307, 24.581], [7.758, 3.044, 18.74], [4.137, 5.462, 24.153], [7.639, 1.474, 22.568], [7.78, 0.424, 15.383], [0.638, 5.462, 24.15], [9.388, 6.749, 24.525], [0.428, 1.423, 20.435], [4.138, 3.996, 22.764], [1.462, 7.113, 15.5], [9.388, 8.128, 23.056], [6.882, 0.357, 19.006], [4.141, 9.248, 22.761], [9.388, 1.498, 24.521], [9.393, 2.732, 20.983], [2.389, 8.129, 23.055], [4.09, 2.177, 20.274], [0.639, 0.213, 24.148], [7.624, 7.676, 18.522], [5.159, 0.465, 17.855], [9.167, 0.302, 20.02], [5.887, 9.556, 24.586], [6.103, 4.047, 13.496], [9.388, 4.309, 24.579], [2.216, 2.597, 20.91], [5.789, 4.481, 18.965], [4.169, 0.18, 19.702], [0.773, 8.254, 19.717], [5.889, 1.496, 24.519], [7.638, 3.996, 22.762], [5.885, 6.747, 24.527], [2.84, 8.444, 11.741], [2.223, 6.539, 17.086], [4.042, 7.155, 13.248], [7.987, 5.498, 13.721], [3.688, 4.363, 12.237], [4.33, 7.133, 15.948], [5.042, 2.475, 18.316], [5.774, 3.252, 15.662], [0.556, 9.178, 12.854], [2.176, 5.323, 20.805], [9.034, 0.672, 17.106], [10.303, 8.952, 18.035], [1.154, 6.897, 12.102], [4.936, 2.095, 11.933], [1.215, 0.197, 17.349], [0.332, 2.17, 18.612], [0.3, 3.779, 14.135], [4.955, 9.253, 14.477], [3.227, 0.232, 12.376], [2.511, 7.982, 20.881], [3.779, 0.525, 14.644], [2.26, 5.405, 13.646]]}, "structure_after_r2SCAN": {"cell_angstrom": [10.5, 10.5, 30.0], "elements": "Si Si O O O Si O Si Si O O Si O O Si O O O O O O Si O O Si Si Si Si O O O Si O O O O Si O Si O O O O O Si O O O Si O O Si O Si O O Si O O O Si O Si O O O O O Si O Si O Hf O Hf O O O O O O O O O Hf Hf Hf Hf O O O O O O O Hf Hf Hf O O O O O Hf Hf O O O O Hf O Hf O O O Hf O Hf Hf O Hf O O Hf O O O O Hf Hf Hf O Hf O O O O O Hf O Hf O O O Ce Ce O Ce O O O Ce O Sr O O O O Ce O O O O O Ce Sr", "tags": "1101001110111000010010110100001001100010000000110111110001011111001110111111111111212121212221121122212222212222121221221212122121211121211112221111111111111111111111", "positions_angstrom": [[0.604, 3.533, 15.873], [5.674, 7.496, 9.696], [6.332, 1.3, 5.414], [5.701, 4.815, 17.404], [5.314, 8.679, 8.621], [4.929, 1.329, 6.267], [6.109, 4.462, 11.018], [7.575, 3.776, 10.689], [0.162, 2.539, 13.014], [9.841, 3.925, 7.141], [8.534, 4.638, 11.678], [7.842, 1.246, 12.236], [1.94, 4.388, 16.121], [1.359, 10.039, 5.66], [8.41, 9.022, 7.608], [3.289, 8.158, 5.841], [5.456, 6.79, 6.637], [1.284, 9.944, 15.276], [3.045, 9.826, 7.853], [9.927, 9.384, 7.179], [4.352, 6.672, 10.23], [8.284, 3.799, 7.602], [2.77, 2.234, 10.345], [7.607, 2.542, 15.988], [10.483, 0.13, 6.306], [10.163, 7.65, 12.594], [7.74, 1.018, 6.188], [6.879, 6.454, 7.332], [4.402, 2.863, 6.348], [0.426, 1.409, 7.176], [0.895, 3.314, 11.795], [3.821, 6.833, 6.62], [3.861, 0.31, 5.577], [5.373, 1.133, 15.805], [9.184, 10.367, 14.6], [8.003, 7.577, 7.003], [0.567, 2.962, 7.567], [3.082, 6.84, 8.098], [1.624, 3.398, 10.34], [7.867, 2.301, 7.175], [8.279, 9.181, 9.2], [9.19, 0.723, 5.434], [6.716, 6.516, 8.951], [3.444, 5.372, 5.993], [4.472, 10.071, 8.627], [1.948, 3.514, 6.993], [7.407, 2.198, 10.997], [4.336, 0.083, 10.162], [2.856, 9.693, 6.223], [9.892, 4.219, 16.736], [6.914, 1.078, 13.531], [3.322, 5.732, 9.281], [6.528, 8.125, 10.952], [0.193, 10.28, 14.129], [8.104, 3.951, 9.194], [0.556, 2.949, 9.185], [3.469, 4.04, 6.943], [9.041, 7.833, 11.38], [7.447, 10.14, 6.97], [6.736, 9.792, 16.777], [5.051, 3.815, 12.155], [1.957, 8.719, 10.142], [4.671, 7.71, 14.521], [3.701, 2.762, 14.674], [3.98, 4.497, 8.448], [5.157, 0.792, 7.801], [2.078, 4.967, 10.004], [8.076, 10.27, 11.585], [3.772, 1.256, 11.185], [7.414, 4.981, 6.907], [8.005, 8.91, 10.758], [0.881, 1.15, 13.488], [7.124, 7.066, 20.568], [3.814, 6.551, 18.958], [7.428, 1.406, 20.538], [9.198, 2.017, 12.687], [8.991, 7.831, 20.912], [5.633, 2.44, 21.005], [0.679, 6.291, 19.195], [3.872, 3.86, 19.813], [4.685, 8.734, 18.061], [3.064, 0.396, 16.948], [1.997, 9.403, 24.697], [5.405, 8.006, 20.965], [1.995, 2.718, 23.172], [3.607, 8.553, 19.817], [5.494, 7.967, 23.177], [8.045, 9.56, 18.364], [3.745, 6.564, 22.691], [0.957, 10.164, 19.911], [8.996, 9.399, 24.702], [7.245, 9.086, 22.884], [1.994, 1.342, 24.644], [6.684, 5.272, 20.101], [0.486, 1.962, 16.241], [3.747, 0.053, 24.269], [5.33, 6.86, 17.715], [9.084, 2.581, 17.569], [1.995, 6.593, 24.647], [0.245, 9.086, 22.881], [0.248, 6.565, 22.69], [6.221, 7.291, 14.143], [0.245, 3.836, 22.879], [5.495, 2.719, 23.172], [7.246, 0.052, 24.27], [1.993, 4.151, 24.698], [7.244, 6.566, 22.691], [1.998, 8.512, 18.372], [3.744, 1.315, 22.688], [7.246, 5.302, 24.27], [0.248, 1.314, 22.686], [8.996, 2.718, 23.171], [9.212, 6.908, 13.677], [5.497, 4.147, 24.701], [7.552, 2.73, 18.921], [3.745, 5.302, 24.272], [7.247, 1.314, 22.687], [7.519, 0.62, 15.436], [0.246, 5.302, 24.269], [8.996, 6.589, 24.644], [0.133, 1.319, 20.578], [3.746, 3.837, 22.884], [1.295, 7.06, 15.48], [8.996, 7.968, 23.176], [6.488, 0.08, 19.269], [3.748, 9.089, 22.88], [8.995, 1.338, 24.64], [9.024, 2.507, 21.122], [1.996, 7.969, 23.174], [3.756, 1.911, 20.382], [0.246, 0.053, 24.268], [7.1, 7.632, 18.59], [5.044, 0.182, 17.702], [8.885, 0.102, 20.073], [5.495, 9.396, 24.706], [5.963, 4.169, 13.534], [8.996, 4.149, 24.699], [1.906, 2.433, 21.019], [5.759, 3.794, 19.155], [3.764, 0.046, 19.682], [0.301, 8.118, 19.897], [5.496, 1.337, 24.639], [7.246, 3.837, 22.882], [5.493, 6.588, 24.647], [2.623, 8.512, 11.795], [1.666, 6.465, 17.206], [3.699, 7.216, 13.335], [7.415, 6.038, 12.878], [3.659, 4.509, 12.128], [4.393, 6.915, 15.924], [4.859, 2.089, 18.369], [5.453, 3.304, 15.605], [0.278, 9.152, 12.942], [2.344, 5.345, 20.781], [8.878, 0.575, 17.209], [9.905, 8.739, 18.16], [1.0, 6.891, 12.186], [4.913, 2.205, 11.836], [0.998, -0.059, 17.536], [0.127, 2.069, 18.774], [0.262, 3.615, 14.231], [4.476, 9.304, 14.658], [3.168, 0.344, 12.388], [2.072, 7.902, 21.014], [3.315, 0.617, 14.721], [2.118, 5.32, 13.691]]}, "run_times": ["melt and quench of 2 cells with the learned potential PET-MAD, 64 runs (166 atoms): 2,033 to 5,588 s each on 4 vCPUs (AMD EPYC, Intel Xeon).", "r²SCAN relaxation, 128 runs (166 atoms): 487 to 14,001 s each on 16 vCPUs (AMD EPYC, Intel Xeon).", "HSE06 single point, 4 runs (166 atoms): 531 to 1,068 s each on 16 vCPUs (AMD EPYC, Intel Xeon)."]}